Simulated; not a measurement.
{"formula": "Sr2TiO4", "space_group": "I4/mmm", "property": "the optical frequencies, with the atoms that move in each", "method": {"name": "lattice dynamics at Γ, starting from the crystal as relaxed in optB86b-vdW", "program": "VASP 6.6.1", "run_in": "optB86b-vdW", "as_run": ["VASP calculated the vibrations at Γ from displacements in optB86b-vdW, for the relaxed crystal."], "in_general": "The harmonic frequencies at the zone centre of the primitive cell are calculated in the ground state's own method and magnetic order, for a metal or an insulator. They leave out the longitudinal shift, anharmonicity and the rest of the zone, so they can't show that a crystal is stable. Against 15 or more crystals' measurements, r²SCAN's and HSE06's highest frequency was typically 2 or 3% off, more if soft. Our DFT code gives the force constants, or VASP the forces on displaced atoms, from which our own scripts take them. The scripts impose the crystal's symmetry and the acoustic sum rule, and find the modes."}, "notes": ["VASP calculated the vibrations at Γ from displacements in optB86b-vdW, for the relaxed crystal."], "values": {"lowest_optical_vibration_at_Γ_in_cm⁻¹": 117, "highest_vibration_at_Γ_without_the_longitudinal_shift_in_cm⁻¹": 551}, "structure": {"cell": {"a": 3.887, "c": 12.583}, "sites": [["Sr", "4e", 0, 0, 0.3547], ["Ti", "2a", 0, 0, 0], ["O", "4c", 0, 0.5, 0], ["O", "4e", 0, 0, 0.1585]], "relaxed_in": "optB86b-vdW", "starting_structure": "a measured one from the Crystallography Open Database"}, "notes_on_the_results": {"notes": ["Optical vibrations at Γ in cm⁻¹, each with the element that has the largest share of its kinetic energy: 117 (×2, 100% Sr), 136 (×2, 79% O), 184 (×2, 81% Ti), 202 (100% Sr), 215 (39% O), 234 (×2, 98% O), 272 (×2, 100% O), 304 (100% O), 341 (54% Ti), 479 (93% O), 544 (×2, 100% O), 551 (100% O). In a polar crystal these are the transverse frequencies.", "Each element's frequency in cm⁻¹, if one of its atoms moved in every primitive cell, all in step, with the other atoms held, as a root mean square over sites and directions: Sr 135, Ti 220 and O 360. That leaves out the forces between an atom and its own copies, the nearest 3.9 Å away, so an atom that moved alone could be far faster. The root mean square of all the frequencies at Γ, with the three acoustic ones as zero, is 294 cm⁻¹."]}, "run_times": {"this_calculation": ["VASP, optB86b-vdW forces in one displaced cell for Γ phonons, 10 runs (7 atoms, 147 k-points): 61 s to 2.4 min each on 16 vCPUs, summing to 15 min."]}}